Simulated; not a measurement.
{"film": "amorphous In–Ga–Zn oxide (In:Ga:Zn = 2:3:1)", "defect": "an oxygen vacancy", "method": "Plane-wave PAW DFT in VASP 6.6.1, with the potentials In_d, Ga_d_GW, Zn, O and H, at 450 eV, in a periodic amorphous cell of about 72 metal atoms, made self-consistent at the one k-point (¼, ¼, ¼). Each run begins with a rough one in PBEsol, which in a charged cell gives a BRMIX warning, as it starts from neutral atoms. Every run is a single point at a structure that r²SCAN relaxed in our DFT code, in a cell that a learned potential had quenched. A defect's structure is a minimum from a search about one site. It needn't be the lowest there, nor its charge the stable one. The cell has one defect for about 100 O, and a uniform background cancels any charge. Its O are matched to the perfect film's by the least movement, which also names any vacant site, and a distance from the defect is from the nearest of that site and its H. r²SCAN and LAK are meta-GGAs, and HSE06 is a screened hybrid. A shift is a core electron's binding energy, as XPS sees it, less its element's mean in the perfect cell. An initial-state shift has no hole, and is that of the depth of r²SCAN's 1s level, for the metals too. A shift with the hole comes from the cost in total energy of taking an electron from one atom's O 1s, In 3d, Ga 2p or Zn 2p shell and out of the cell, while the valence electrons relax, without spin, and the atoms and the other core electrons are held. That cost less the 1s level's depth is set against its mean over eight O, or two atoms of that metal, drawn at random from the perfect cell, and the difference is added to the initial-state shift. A defect's cell is aligned with the perfect one on the levels of the half of the atoms that lie furthest from the defect. The atoms described are any hydroxyl's O, the nearest metal to any H on metal and, where electrons are trapped, the nearby metal or pair of metals whose spheres gain most s electrons in r²SCAN. Beside an H, those must also match the metals that hold the electrons in our DFT code. If that leaves no O or no metal, the most changed one is added, which is that within 4 Å whose 1s level the defect moves most, up or down. In, Ga and Zn count as bonded to O within 2.65, 2.35 and 2.5 Å, and to H within 2.45, 2.2 and 2.25, and H to O within 1.3.", "film's_making": "The film is modelled by 8 cubic, periodic and stoichiometric cells of 174 atoms, with no surface and no hydrogen of their own. A learned potential cooled each from a melt, at 10 K/ps from 1,900 to 700 K, at no pressure. r²SCAN relaxed the cells to zero pressure, though a cube keeps a shear stress of about 1 GPa, and aged them: it put a vacancy (neutral, and +2) or a proton at each O, or a hydride beside each metal atom, relaxed, undid that and relaxed again, and kept any form that was over 0.04 eV lower with no O–O or metal–metal bond. A wider search can still find lower ones. A sputtered or ALD film isn't made so, and its structure may differ.", "known_errors": "An initial-state shift can have the wrong sign beside a defect: in our first 450 or so defects, r²SCAN's hole added 0.4 to 1.0 eV at a hydroxyl, and took 0.3 to 1.0 eV from a metal with trapped electrons, 0.2 ± 0.1 from a hydride's metal and 0.1 ± 0.2 from an O beside a vacancy. Beside a charged defect that was alone, with no free carriers, the shifts would be roughly 0.2 eV higher for each positive charge and lower for each negative one, which can be 100% of them, and that isn't added. The few drawn atoms leave the zero of the shifts with a hole unsure by about 0.04 eV, or 8% of a shift of 0.5 eV. In five defects' cells, a cutoff of 600 eV or four k-points moved r²SCAN's shifts by at most 0.01 eV, or 2% of their mean size. Between gases, such shifts were within about 5% of those of PySCF with all electrons, though each metal had only two or three gases. No larger cell was tried, and no second code has repeated a film.", "lab_check": "Against hydroxyls' measured O 1s shifts in eight crystalline hydroxides and oxyhydroxides, r²SCAN's were 14% (0.16 eV) off on average, mostly too small, which passes our bar of 25%. LAK's and HSE06's were 12% off. In amorphous InGaZnO₄, ZnGa₂O₄ and ZnAl₂O₄, seven separations of O 1s from a metal's line, less the same in that metal's own oxide, were 92% (0.23 eV) off in r²SCAN, which misses that bar, though the sources themselves scatter by 0.1 to 0.3 eV. The shifts of metal–metal bonds in GaSe and InSe had the right sign and were 33% too small, but are too few for a test. No shift at a vacancy or a hydride was checked.", "series": "XPS shifts: oxygen vacancies in amorphous In–Ga–Zn oxide (In:Ga:Zn = 2:3:1)", "cell": {"name": "cell 2, site 117", "atoms_with_no_defect": "In24 Ga36 Zn12 O102", "side_Å": 12.98, "film's_density_g/cm³": 5.81}, "charge": "0", "metals_about_the_vacant_site_in_the_perfect_film": "InGa2", "atoms_within_4_Å_of_the_defect_or_described_below,_by_their_numbers_in_this_cell,_xyz_in_Å": "the vacant site: 0.00 0.00 0.00; Ga 45: -0.69 -0.36 1.22; Ga 29: 0.09 -1.44 -0.87; In 7: -1.21 1.22 -1.53; O 123: -1.31 -0.81 -2.05; O 85: -2.51 0.51 0.12; O 129: 0.55 -0.02 2.54; O 79: -0.17 2.74 -0.66; O 102: 1.79 0.85 -2.03; O 114: 1.59 -1.95 -1.79; O 107: -1.62 -1.78 2.00; O 96: -0.48 -3.14 -0.31; O 135: 2.96 -1.11 0.90; Ga 41: 2.16 -1.00 2.60; Zn 60: -3.27 -0.76 -1.30; Ga 55: 3.08 -2.07 -0.67; In 20: 1.65 2.91 -1.78; O 104: -2.00 0.92 3.24; O 106: -0.49 1.45 -3.63", "about_this_form": ["The perfect film here is a lower form of the cell, to which the search for this defect led, though the drawn atoms are the first form's."], "atoms": [{"line": "O 1s of atom 104", "is": "the most changed O within 4 Å", "neighbours_(and_how_many_O_each_metal_has)": "Ga at 1.90 Å (5 O), In at 2.16 Å (5 O), In at 2.17 Å (6 O)", "from_the_defect_Å": 3.92, "in_the_perfect_film": "Ga at 1.97 Å (5 O), Ga at 2.02 Å (5 O), In at 2.29 Å (6 O), In at 2.31 Å (6 O)", "moved_from_there_Å": 0.17, "initial-state_shift_in_r²SCAN_eV": -0.23, "of_which_the_change_from_the_perfect_film_eV": -0.61, "shift_with_the_hole_eV": {"r²SCAN": -0.39, "LAK": -0.39, "HSE06": -0.41}}, {"line": "Ga 2p of atom 45", "is": "a metal with a share of the trapped electrons", "neighbours": "O at 1.84, 1.87 and 2.29 Å; nearest metal Ga at 2.48 Å", "from_the_defect_Å": 1.45, "in_the_perfect_film": "O at 1.85, 1.88, 1.88, 2.02 and 2.22 Å; nearest metal In at 3.02 Å", "moved_from_there_Å": 0.54, "s_electrons_gained_in_r²SCAN": 0.14, "initial-state_shift_in_r²SCAN_eV": 0.4, "of_which_the_change_from_the_perfect_film_eV": 0.37, "shift_with_the_hole_eV": {"r²SCAN": -0.02, "LAK": -0.05, "HSE06": -0.03}}, {"line": "Ga 2p of atom 29", "is": "a metal with a share of the trapped electrons", "neighbours": "O at 1.83, 1.88 and 1.94 Å; nearest metal Ga at 2.48 Å", "from_the_defect_Å": 1.69, "in_the_perfect_film": "O at 1.81, 1.83, 1.84 and 1.90 Å; nearest metal In at 2.97 Å", "moved_from_there_Å": 0.22, "s_electrons_gained_in_r²SCAN": 0.08, "initial-state_shift_in_r²SCAN_eV": 0.12, "of_which_the_change_from_the_perfect_film_eV": 0.24, "shift_with_the_hole_eV": {"r²SCAN": -0.29, "LAK": -0.36, "HSE06": -0.33}}], "other_atoms_within_4_Å": {"columns": "the atom (and its neighbours), its distance from the defect in Å, its initial-state shift in r²SCAN, and the change in that from the perfect film, in eV", "rows": ["In 7 (5 O, was 6 O) 2.30 0.19 0.43", "O 123 (InGaZn2) 2.56 0.41 0.27", "O 85 (InGa2Zn) 2.56 0.54 0.24", "O 129 (InGa2) 2.60 -0.42 0.30", "O 79 (In2Ga) 2.82 0.25 0.28", "O 102 (InGaZn) 2.84 -0.49 -0.11", "O 114 (Ga2Zn) 3.09 -0.22 -0.07", "O 107 (In2GaZn) 3.13 -0.12 -0.02", "O 96 (InGa2) 3.19 -0.27 -0.21", "O 135 (Ga2Zn) 3.29 -0.50 -0.09", "Ga 41 (5 O) 3.53 -0.14 -0.03", "Zn 60 (4 O) 3.60 0.56 0.07", "Ga 55 (4 O) 3.77 -0.54 -0.08", "In 20 (5 O) 3.79 -0.02 -0.04", "O 106 (In2GaZn) 3.94 -0.01 0.12"]}, "initial-state_shifts_in_r²SCAN_of_the_cell's_101_O": {"mean_change_from_the_perfect_film_of_the_11_within_4_Å_eV": 0.01, "greatest_eV": {"here": 0.7, "at_the_same_sites_in_the_perfect_film": 0.75}, "number_over_+0.8_eV": {"here": 0, "at_the_same_sites_in_the_perfect_film": 0}}, "mean_seconds_for_one_hole_on_16_vCPUs,_with_the_last_two_starting_from_r²SCAN's_orbitals": {"the start in PBEsol": 284, "r²SCAN": 420, "LAK": 557, "HSE06": 3150}, "run_times": ["r²SCAN ground state, with core levels and field gradients, in VASP, 2 runs (173 to 174 atoms): 535 to 603 s each on 16 vCPUs (AMD EPYC, Intel Xeon).", "single points with a core hole in r²SCAN, then LAK, then HSE06, in VASP, 3 runs (173 atoms): 3,765 to 5,530 s each on 16 vCPUs (AMD EPYC, Intel Xeon).", "LAK ground state, with core levels and field gradients, in VASP (173 atoms): 674 s on 16 vCPUs (AMD EPYC).", "HSE06 ground state, with core levels and field gradients, in VASP (173 atoms): 3,745 s on 16 vCPUs (AMD EPYC)."]}